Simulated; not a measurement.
{"formula": "HoYO2Te", "space_group": "P2_1/m", "property": "refractive index and optical absorption", "method": {"name": "r²SCAN by independent particles, moved to HSE06's gap, without excitons, local fields, phonons or spin–orbit coupling", "program": "our DFT code", "known_error": "We have no test with 4f electrons held in the core, and in our tests on 54 other crystals with direct gaps over 1.2 eV, it missed the refractive index measured below the gap by 3% on average."}, "notes": ["If p, d or f levels of Te form a band edge, spin–orbit coupling mixes them, which can shrink the spread between polarisations. The 4f electrons of Ho are held in the core, so every transition from or to them is missing, and the real crystal can absorb light below these onsets.", "The onsets share the error of HSE06's gap. In our tests on six semiconductors with 4f electrons in the core, HSE06's gap was narrower than the measured one, mostly an edge of absorption, by 0.35 eV on average and by up to 0.6.", "Coordinates of k are in the reciprocal axes of the conventional cell.", "The remaining notes are on the crystal's structure and ground state.", "Ho is calculated as trivalent, with its 4f electrons held in the core, so their moment and levels are left out. Its PAW file is pslibrary's, regenerated with an added f projector that was set by agreement with VASP.", "The gap in r²SCAN is usually too narrow, but the 4f levels that are left out, above all Pr's and Tb's, can really lie inside a wide gap, and make the real one narrower still.", "The ground state's values with spin–orbit coupling are our DFT code's without it, plus the changes that VASP finds in r²SCAN, since our DFT code can't add it with our PAW files that hold 4f electrons in the core."], "caution": "Some of these results are doubtful; see the notes after them.", "structure": {"cell": {"a": 6.744, "b": 4.045, "c": 7.694, "beta": 106.48}, "sites": [["Ho", "2e", 0.1611, 0.25, 0.4114], ["Y", "2e", 0.1676, 0.25, 0.9216], ["O", "2e", 0.9811, 0.25, 0.1237], ["O", "2e", 0.9921, 0.25, 0.62], ["Te", "2e", 0.5472, 0.25, 0.7589]], "relaxed_in": "r²SCAN", "starting_structure": "a calculated one from the Alexandria database"}, "values": {"refractive_index_at_long_wavelengths": 2.36, "electronic_permittivity": 5.58, "refractive_index_at_589_nm": 2.49, "refractive_index_at_589_nm_by_polarisation": {"perpendicular to the bc plane": 2.41, "along b": 2.47, "along c": 2.58}, "birefringence_at_long_wavelengths": 0.131, "birefringence_at_589_nm": 0.177, "abbe_number": 14, "onset_of_direct_absorption_at_1_per_μm_eV": 3.44, "onset_above_band_gap_eV": 0.81, "onset_of_direct_absorption_at_10_per_μm_eV": 4.01, "direct_absorption_at_589_nm_per_μm": 0, "efficiency_of_an_ideal_solar_cell_0.5_μm_thick_by_direct_absorption_percent": 1.4}, "ground_state": {"method": "r²SCAN", "program": "our DFT code", "energy_above_hull_meV_per_atom": 0, "magnetic_order_without_4f_moments": "none"}, "notes_on_the_results": {"notes": ["Every transition is moved up by 0.32 eV, which makes the least direct gap 3.18 eV, as in HSE06. The band gap in HSE06 is 2.63 eV, and without phonons nothing is absorbed between the two.", "The transition across r²SCAN's least direct gap, at the zone-boundary point k = (0.5, 0, 0), is allowed: its Kane energy 2|p|²/m is 1.15 eV, as a mean over polarisations.", "Some polarisation reaches 1 per μm at 3.21 eV, and at 3.91 eV all of them do, a spread of 0.70 eV. The first polarisation lies along b and the last nearly perpendicular to the bc plane, 90° apart.", "Up to 10 eV, the mean ε₂, smoothed by 0.1 eV, has peaks of 8.4 at 4.4 eV, 8.8 at 5.6 eV and 7.0 at 7.1 eV.", "Sunlight (AM1.5G) offers 4.7 mA/cm² above the band gap of 2.63 eV, of which a film 500 nm thick on a mirror, with no reflection at its front, absorbs 0.7 by direct transitions. With only the radiative loss of a perfect absorber with that gap, a film's efficiency would be 1.4%. With so indirect a gap a real film also absorbs with a phonon's help, as silicon does, and could be far more efficient.", "Spin–orbit coupling, which is left out, narrows the least direct gap by an estimated 0.08 eV, and may move the onsets by as much."]}, "run_times": {"this_property": ["Our DFT code, HSE06 single point with band energies (10 atoms, 50 k-points, bands at 7 k-points): 2.0 min on 16 vCPUs (Intel Xeon).", "Our DFT code, r²SCAN single point with independent-particle optics (10 atoms, 80 k-points, 110 bands, k·p interpolation between the k-points): 72 s on 4 vCPUs (Intel Xeon).", "Our DFT code, r²SCAN single point with independent-particle optics (10 atoms, 80 k-points, 1 k-point for the optics, 39 empty bands): 25 s on 4 vCPUs (Intel Xeon).", "Together these used 38 vCPU-minutes."]}}